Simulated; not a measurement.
{"formula": "NaLaTe2O8", "space_group": "I-4", "property": "effective masses", "method": {"name": "r²SCAN without spin–orbit coupling or phonons, as the bare bands' conductivity masses, averaged over each edge's carriers at 300 K", "program": "The DFT code and BoltzTraP2 26.3.1", "known_error": "We have no test on bands as narrow as its holes', whose masses depend strongly on the functional, and whose real carriers often hop as small polarons, while in our tests the electrons' masses of 12 semiconductors were 8% off HSE06's."}, "notes": ["A carrier's mass is the harmonic mean over directions.", "The distance to the next band is the least at one k-point, among the states within 0.1 eV of the edge.", "The remaining notes are on the crystal's structure and ground state.", "The gap in r²SCAN is typically 20 to 30% too narrow, by our tests."], "structure": {"cell": {"a": 5.391, "c": 11.607}, "sites": [["Na", "2a", 0, 0, 0], ["La", "2c", 0, 0.5, 0.25], ["Te", "2b", 0, 0, 0.5], ["Te", "2d", 0, 0.5, 0.75], ["O", "8g", 0.1559, 0.2376, 0.4141], ["O", "8g", 0.1595, 0.7396, 0.833]], "relaxed_in": "r²SCAN", "starting_structure": "a calculated one, made by putting other elements into a structure from the Materials Project or the Crystallography Open Database and relaxing it with the learned potential PET-OMat"}, "values": {"electron_mass_mₑ": 0.54, "electron_masses_by_direction_mₑ": {"in the ab plane": 0.54, "along c": 0.55}, "electron_density_of_states_mass_mₑ": 0.53, "effective_density_of_conduction_states_at_300_K_per_cm3": 9.6e+18, "conduction_bottom_at": "Γ", "distance_to_the_next_conduction_band_eV": 1.59, "hole_mass_mₑ": 13, "hole_masses_by_direction_mₑ": {"in the ab plane": 9.9, "along c": 37}, "hole_density_of_states_mass_mₑ": 26, "effective_density_of_valence_states_at_300_K_per_cm3": 3.4e+21, "valence_top_at": "Γ", "distance_to_the_next_valence_band_eV": 0.0}, "ground_state": {"method": "r²SCAN", "program": "dft", "energy_above_hull_meV_per_atom": 45, "magnetic_order": "none"}, "run_times": {"this_property": ["r²SCAN single point with band energies, 3 runs (12 atoms, 75 k-points): from 11 s (bands at 9 k-points) to 27 s (bands at 67 k-points) on 4 vCPUs (Intel Xeon), summing to 50 s.", "r²SCAN single point with band energies, 4 runs (12 atoms, 75 k-points): from 17 s (bands at 132 k-points) to 45 s (bands at 320 k-points) on 16 vCPUs (Intel Xeon), summing to 1.9 min.", "BoltzTraP2, band interpolation and Boltzmann transport (12 atoms, 7 bands, 463 irreducible k-points): 34 s on 4 vCPUs (AMD EPYC).", "Together these used 35 vCPU-minutes."]}}